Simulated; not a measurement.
{"formula": "La2RhSe", "space_group": "Cmcm", "property": "Bader charges", "method": {"name": "r²SCAN+rVV10, with Bader's analysis of the density", "program": "our DFT code", "known_error": "In our tests on over 100 crystals, our DFT code's and VASP's mean charges of an element differed by 0.01 e in the median, and by about 0.3 e at most, in perchlorates, where our DFT code's match a calculation with all the electrons."}, "notes": ["Sites are numbered by element in the order of the structure's list, and are given only where an element's atoms differ by 0.05 e or more.", "A Bader charge is not an oxidation state: in a salt it's usually smaller, and in an alloy it also counts how the atoms share the space.", "Our own script averages the atoms' charges, and gives any maximum of the density on a bond between two like atoms of a non-metal or metalloid to those atoms.", "Electrons between the atoms, as in an electride, count as an atom's unless the density has a maximum there."], "values": {"mean_charges_e": {"La": 1.44, "Rh": -1.52, "Se": -1.37}, "charges_of_unlike_sites_e": {"La1": 1.35, "La2": 1.54}, "mean_basin_volumes_Å3": {"La": 22.6, "Rh": 27.9, "Se": 31.9}}, "structure": {"cell": {"a": 4.063, "b": 23.242, "c": 4.442}, "sites": [["La", "4c", 0, 0.0585, 0.25], ["La", "4c", 0, 0.3281, 0.25], ["Rh", "4c", 0, 0.4507, 0.25], ["Se", "4c", 0, 0.1919, 0.25]], "relaxed_in": "r²SCAN+rVV10", "starting_structure": "a calculated one from the Alexandria database"}, "ground_state": {"method": "r²SCAN+rVV10", "program": "our DFT code", "energy_above_hull_meV_per_atom": 75, "magnetic_order": "none"}, "run_times": {"this_property": ["Our DFT code, r²SCAN+rVV10 single point with Bader charges (8 atoms, 480 k-points): 21 s on 16 vCPUs (Intel Xeon)."]}}